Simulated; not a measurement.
{"series": "recombinative desorption, as the reaction changes (crystal: Si; face: (001)-2×1; cover of the other sites: none; site: neighbouring atoms of two dimers in one row; top layers: with its top layer of Ge)", "what_changes": "the reaction", "about": "These values are gathered from the members' own records, and the series may have further members that aren't given here. A pair of members is compared in the methods that have both. The methods disagree on it if two put it in opposite orders, each by more than any stated margin, and it's otherwise too close to tell if one is within that margin. Signs are counted likewise. A percentage is null where the mean size is within the margin. Agreement between methods doesn't show that they're right.", "quantities": [{"quantity": "the barrier from the lowest earlier minimum on the surface to the saddle, in eV", "methods_and_checks": ["Plane-wave PAW DFT on slabs in the DFT code, with no zero-point terms. A learned potential proposed the structures, r²SCAN+rVV10 converged them, and any other method is a single point on those. This sort of step missed our check against measurements. Against 6 measured barriers to the desorption of H₂ from Si, Ge and diamond, and of HCl and HBr from Ge, with zero-point terms added and the lowest of our mechanisms for each, r²SCAN+rVV10 was off by 0.33 eV on average (15% of their mean size), and too high in 4. On the same structures the error was 0.34 eV (15%) in HSE06-D3(BJ), 0.43 eV (19%) in rev-vdW-DF2, 0.49 eV (21%) in RPBE. Of 8 differences over 0.3 eV between those cases, r²SCAN+rVV10 had the right sign in 8, and was off by 0.63 eV (39%) on average. Most of the references rest on desorption peaks with an assumed prefactor, and are uncertain by about 15%. The largest misses, on diamond, are each for one mechanism. RPBE has no dispersion term, so can put a state that dispersion binds, as it does a large adsorbed molecule, far too high. The methods' agreement is therefore also counted without it."], "members": [{"member": "Cl* + H* → HCl(g), at neighbouring atoms of two dimers in one row (Ge–Cl and Ge–H)", "r²SCAN+rVV10": 1.31, "HSE06-D3(BJ)": 1.29, "rev-vdW-DF2": 1.11, "RPBE": 1.13}, {"member": "H* + H* → H₂(g), at neighbouring atoms of two dimers in one row (Ge–H and Ge–H)", "note": "Its own record lists a doubt.", "r²SCAN+rVV10": 1.5, "HSE06-D3(BJ)": 1.57, "rev-vdW-DF2": 1.28, "RPBE": 1.32}], "agreement": {"margin": 0.03, "all methods but RPBE": {"on_each_member's_sign": {"agree": 2, "disagree": 0}, "on_each_pair's_order": {"agree": 1, "disagree": 0}}, "all methods": {"on_each_member's_sign": {"agree": 2, "disagree": 0}, "on_each_pair's_order": {"agree": 1, "disagree": 0}}, "HSE06-D3(BJ) against r²SCAN+rVV10": {"on_each_member's_sign": {"agree": 2, "disagree": 0}, "on_each_pair's_order": {"agree": 1, "disagree": 0}, "mean_difference": 0.025, "mean_absolute_difference_as_percent_of_the_mean_size": 3.2, "mean_absolute_difference_in_changes_between_members_as_percent_of_their_mean_size": 47.4}, "rev-vdW-DF2 against r²SCAN+rVV10": {"on_each_member's_sign": {"agree": 2, "disagree": 0}, "on_each_pair's_order": {"agree": 1, "disagree": 0}, "mean_difference": -0.21, "mean_absolute_difference_as_percent_of_the_mean_size": 14.9, "mean_absolute_difference_in_changes_between_members_as_percent_of_their_mean_size": 10.5}, "RPBE against r²SCAN+rVV10": {"on_each_member's_sign": {"agree": 2, "disagree": 0}, "on_each_pair's_order": {"agree": 1, "disagree": 0}, "mean_difference": -0.18, "mean_absolute_difference_as_percent_of_the_mean_size": 12.8, "mean_absolute_difference_in_changes_between_members_as_percent_of_their_mean_size": 0.0}}}, {"quantity": "the largest rise on the whole way from the reactants to the products, any desorption included, in eV", "methods_and_checks": ["Plane-wave PAW DFT on slabs in the DFT code, with no zero-point terms. A learned potential proposed the structures, r²SCAN+rVV10 converged them, and any other method is a single point on those. This sort of step missed our check against measurements. Against 6 measured barriers to the desorption of H₂ from Si, Ge and diamond, and of HCl and HBr from Ge, with zero-point terms added and the lowest of our mechanisms for each, r²SCAN+rVV10 was off by 0.33 eV on average (15% of their mean size), and too high in 4. On the same structures the error was 0.34 eV (15%) in HSE06-D3(BJ), 0.43 eV (19%) in rev-vdW-DF2, 0.49 eV (21%) in RPBE. Of 8 differences over 0.3 eV between those cases, r²SCAN+rVV10 had the right sign in 8, and was off by 0.63 eV (39%) on average. Most of the references rest on desorption peaks with an assumed prefactor, and are uncertain by about 15%. The largest misses, on diamond, are each for one mechanism. RPBE has no dispersion term, so can put a state that dispersion binds, as it does a large adsorbed molecule, far too high. The methods' agreement is therefore also counted without it."], "members": [{"member": "Cl* + H* → HCl(g), at neighbouring atoms of two dimers in one row (Ge–Cl and Ge–H)", "r²SCAN+rVV10": 1.76, "HSE06-D3(BJ)": 1.71, "rev-vdW-DF2": 1.5, "RPBE": 1.14}, {"member": "H* + H* → H₂(g), at neighbouring atoms of two dimers in one row (Ge–H and Ge–H)", "note": "Its own record lists a doubt.", "r²SCAN+rVV10": 1.5, "HSE06-D3(BJ)": 1.57, "rev-vdW-DF2": 1.28, "RPBE": 1.32}], "agreement": {"margin": 0.03, "all methods but RPBE": {"on_each_member's_sign": {"agree": 2, "disagree": 0}, "on_each_pair's_order": {"agree": 1, "disagree": 0}}, "all methods": {"on_each_member's_sign": {"agree": 2, "disagree": 0}, "on_each_pair's_order": {"agree": 0, "disagree": 1}}, "HSE06-D3(BJ) against r²SCAN+rVV10": {"on_each_member's_sign": {"agree": 2, "disagree": 0}, "on_each_pair's_order": {"agree": 1, "disagree": 0}, "mean_difference": 0.01, "mean_absolute_difference_as_percent_of_the_mean_size": 3.7, "mean_absolute_difference_in_changes_between_members_as_percent_of_their_mean_size": 46.2}, "rev-vdW-DF2 against r²SCAN+rVV10": {"on_each_member's_sign": {"agree": 2, "disagree": 0}, "on_each_pair's_order": {"agree": 1, "disagree": 0}, "mean_difference": -0.24, "mean_absolute_difference_as_percent_of_the_mean_size": 14.7, "mean_absolute_difference_in_changes_between_members_as_percent_of_their_mean_size": 15.4}, "RPBE against r²SCAN+rVV10": {"on_each_member's_sign": {"agree": 2, "disagree": 0}, "on_each_pair's_order": {"agree": 0, "disagree": 1}, "mean_difference": -0.4, "mean_absolute_difference_as_percent_of_the_mean_size": 24.5, "mean_absolute_difference_in_changes_between_members_as_percent_of_their_mean_size": 169.2}}}, {"quantity": "the reaction energy, in eV", "methods_and_checks": ["Plane-wave PAW DFT on slabs in the DFT code, with no zero-point terms. A learned potential proposed the structures, r²SCAN+rVV10 converged them, and any other method is a single point on those. This sort of step missed our check against measurements. Against 6 measured barriers to the desorption of H₂ from Si, Ge and diamond, and of HCl and HBr from Ge, with zero-point terms added and the lowest of our mechanisms for each, r²SCAN+rVV10 was off by 0.33 eV on average (15% of their mean size), and too high in 4. On the same structures the error was 0.34 eV (15%) in HSE06-D3(BJ), 0.43 eV (19%) in rev-vdW-DF2, 0.49 eV (21%) in RPBE. Of 8 differences over 0.3 eV between those cases, r²SCAN+rVV10 had the right sign in 8, and was off by 0.63 eV (39%) on average. Most of the references rest on desorption peaks with an assumed prefactor, and are uncertain by about 15%. The largest misses, on diamond, are each for one mechanism. RPBE has no dispersion term, so can put a state that dispersion binds, as it does a large adsorbed molecule, far too high. The methods' agreement is therefore also counted without it."], "members": [{"member": "Cl* + H* → HCl(g), at neighbouring atoms of two dimers in one row (Ge–Cl and Ge–H)", "r²SCAN+rVV10": 1.76, "HSE06-D3(BJ)": 1.71, "rev-vdW-DF2": 1.5, "RPBE": 1.14}, {"member": "H* + H* → H₂(g), at neighbouring atoms of two dimers in one row (Ge–H and Ge–H)", "note": "Its own record lists a doubt.", "r²SCAN+rVV10": 0.99, "HSE06-D3(BJ)": 0.91, "rev-vdW-DF2": 0.49, "RPBE": 0.31}], "agreement": {"margin": 0.03, "all methods but RPBE": {"on_each_member's_sign": {"agree": 2, "disagree": 0}, "on_each_pair's_order": {"agree": 1, "disagree": 0}}, "all methods": {"on_each_member's_sign": {"agree": 2, "disagree": 0}, "on_each_pair's_order": {"agree": 1, "disagree": 0}}, "HSE06-D3(BJ) against r²SCAN+rVV10": {"on_each_member's_sign": {"agree": 2, "disagree": 0}, "on_each_pair's_order": {"agree": 1, "disagree": 0}, "mean_difference": -0.065, "mean_absolute_difference_as_percent_of_the_mean_size": 4.7, "mean_absolute_difference_in_changes_between_members_as_percent_of_their_mean_size": 3.9}, "rev-vdW-DF2 against r²SCAN+rVV10": {"on_each_member's_sign": {"agree": 2, "disagree": 0}, "on_each_pair's_order": {"agree": 1, "disagree": 0}, "mean_difference": -0.38, "mean_absolute_difference_as_percent_of_the_mean_size": 27.6, "mean_absolute_difference_in_changes_between_members_as_percent_of_their_mean_size": 31.2}, "RPBE against r²SCAN+rVV10": {"on_each_member's_sign": {"agree": 2, "disagree": 0}, "on_each_pair's_order": {"agree": 1, "disagree": 0}, "mean_difference": -0.65, "mean_absolute_difference_as_percent_of_the_mean_size": 47.3, "mean_absolute_difference_in_changes_between_members_as_percent_of_their_mean_size": 7.8}}}]}